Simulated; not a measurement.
{"formula": "Zr2FePdSb2", "space_group": "I-42d", "property": "Seebeck coefficient against doping and temperature", "of": {"carriers": "holes"}, "method": {"name": "Boltzmann equation at a constant relaxation time, on HSE06's bands with spin–orbit coupling, as our own script fitted them to its levels and r²SCAN's", "program": "The DFT code and BoltzTraP2 26.3.1", "known_error": "In our tests on 16 doped crystals with gaps under 1 eV in r²SCAN, it missed 66 measured coefficients by 20 μV/K in the median, and nine in ten by under 70."}, "notes": ["BoltzTraP2 interpolated the bands from 135 k-points that symmetry leaves distinct, and misses further points near the edges by about 2 meV.", "In an intermetallic compound of a transition metal, HSE06 can make the gap far too wide.", "Each mass is that of one parabolic band with as many holes and the same conductivity or Seebeck coefficient. Those are of the holes alone, and count the undoped crystal's own among them.", "The values without an axis are for grains of all orientations side by side.", "While one sign of carrier conducts, the coefficient depends on how the relaxation time changes with energy, and not on its length. The second set of values has scattering in proportion to the density of states, which in doped crystals missed measurements by more, nearly always falling short, and sometimes had the wrong sign.", "Doping only moves the Fermi level in the static crystal's bands, which is crude at 10²¹ per cm³. Phonon drag and polarons are left out, and whether the crystal can be so doped or so heated isn't calculated."], "caution": "Some of these results are doubtful; see the notes after them.", "values": {"net_doping_per_cm3": [1e+18, 1e+19, 1e+20, 1e+21], "seebeck_coefficient_microvolt_per_K": {"300 K": [655, 458, 266, 111], "600 K": [760, 562, 365, 182], "900 K": [554, 610, 416, 224]}, "seebeck_coefficient_with_scattering_by_density_of_states_microvolt_per_K": {"300 K": [580, 383, 200, 66], "600 K": [690, 493, 298, 124], "900 K": [70, 537, 355, 170]}, "seebeck_coefficient_by_axis_microvolt_per_K": {"a": {"300 K": [655, 458, 266, 111], "600 K": [759, 561, 365, 181], "900 K": [591, 609, 414, 222]}, "c": {"300 K": [655, 458, 270, 117], "600 K": [770, 572, 376, 193], "900 K": [191, 623, 438, 248]}}, "conductivity_over_relaxation_time_1e18_per_ohm_m_s": {"300 K": [0.019, 0.19, 1.8, 17], "600 K": [0.017, 0.17, 1.7, 16], "900 K": [0.02, 0.15, 1.5, 15]}, "conductivity_over_relaxation_time_by_axis_1e18_per_ohm_m_s": {"a": {"300 K": [0.026, 0.26, 2.6, 24], "600 K": [0.024, 0.24, 2.4, 23], "900 K": [0.027, 0.21, 2.1, 21]}, "c": {"300 K": [0.0034, 0.034, 0.33, 3.3], "600 K": [0.0032, 0.032, 0.32, 3.2], "900 K": [0.0056, 0.032, 0.31, 3.1]}}, "undoped_seebeck_coefficient_microvolt_per_K": {"600 K": -209, "900 K": -135}, "undoped_seebeck_coefficient_with_scattering_by_density_of_states_microvolt_per_K": {"600 K": -754, "900 K": -514}, "undoped_seebeck_coefficient_by_axis_microvolt_per_K": {"a": {"600 K": -89, "900 K": -57}, "c": {"600 K": -764, "900 K": -508}}, "undoped_conductivity_over_relaxation_time_1e18_per_ohm_m_s": {"600 K": 0.00021, "900 K": 0.015}, "undoped_conductivity_over_relaxation_time_by_axis_1e18_per_ohm_m_s": {"a": {"600 K": 0.00026, "900 K": 0.018}, "c": {"600 K": 0.00011, "900 K": 0.0076}}, "undoped_carriers_of_each_sign_per_cm3": {"600 K": 4800000000000000.0, "900 K": 3.7e+17}, "fermi_level_below_the_valence_band_top_eV": {"300 K": [-0.13, -0.07, 0.0, 0.09], "600 K": [-0.32, -0.2, -0.08, 0.06], "900 K": [-0.53, -0.36, -0.18, 0.02]}, "conductivity_mass_in_electron_masses": {"300 K": [1.5, 1.5, 1.5, 1.7], "600 K": [1.7, 1.7, 1.7, 1.7], "900 K": [1.8, 1.8, 1.8, 1.9]}, "seebeck_mass_in_electron_masses": {"300 K": [3.5, 3.5, 3.6, 4.1], "600 K": [3.9, 3.9, 4.0, 4.1], "900 K": [3.9, 3.9, 3.9, 3.9]}, "highest_power_factor_over_relaxation_time_1e10_W_per_m_K2_s": {"300 K": 21, "600 K": 53, "900 K": 74}, "doping_at_that_power_factor_per_cm3": {"300 K": 1e+21, "600 K": 1e+21, "900 K": 1e+21}, "seebeck_coefficient_at_that_power_factor_microvolt_per_K": {"300 K": 111, "600 K": 182, "900 K": 224}, "gap_of_these_bands_eV": 1.12}, "structure": {"cell": {"a": 6.241, "c": 12.358}, "sites": [["Zr", "8d", 0.2376, 0.25, 0.125], ["Fe", "4a", 0, 0, 0], ["Pd", "4b", 0, 0, 0.5], ["Sb", "8d", 0.7644, 0.25, 0.125]], "relaxed_in": "r²SCAN", "starting_structure": "a calculated one from the Open Quantum Materials Database"}, "ground_state": {"method": "r²SCAN", "program": "dft", "energy_above_hull_meV_per_atom": 0, "magnetic_order": "none"}, "notes_on_the_results": {"notes": ["The bands are r²SCAN's, corrected by a fit to HSE06's own levels at 47 k-points. Near the edges the fit misses a point that is left out of it by about 10 meV, on average.", "The bands have a gap of 1.12 eV, against a gap of 0.87 eV in r²SCAN with spin–orbit coupling.", "Within 0.3 eV of their top, the valence bands have maxima at the zone-boundary point k = (0.5, 0.5, 0) (2 valleys), at the zone-boundary point k = (0.5, 0.5, 0) (2 valleys, 0.04 eV lower), at Γ (one valley, 0.07 eV lower), at the zone-boundary point k = (0.5, 0.5, 0.5) (2 valleys, 0.11 eV lower) and further off at other points. Here k is in the reciprocal axes of the conventional cell. Near the valence band's top the fit misses one of HSE06's own levels by 26 meV, so a valley there may be only the fit's, and the holes' masses and coefficients may be well off. Valleys with a barrier of under 15 meV between them count as one.", "The undoped crystal's own electrons and holes change the coefficient by 10 μV/K or more up to 10¹⁸ per cm³ at 900 K, and the second set's often at heavier doping and lower temperature too. Those values hang on the gap, and on giving electrons and holes the same relaxation time.", "The undoped values hang on the gap, and the coefficient above all on the assumption that electrons and holes have the same relaxation time. At 600 K they hold only for a perfect crystal, since a real one's defects can outnumber so few carriers. At 600 K the coefficient can be tens of μV/K off, since the sums count no state over 18 kT from the Fermi level. At 300 K the gap is too wide for the sums to give them.", "The highest power factor is sought among the dopings of 10¹⁷ to 10²¹ per cm³ that give the coefficient the carriers' own sign, and leave the Fermi level within 0.5 eV of the gap. At 300, 600 and 900 K it is still rising at one of those limits.", "The remaining notes are on the crystal's structure and ground state.", "Without spin–orbit coupling, a narrow gap in r²SCAN of a compound of Sb, Te, Hg or Tl can be too wide as well as too narrow."]}, "run_times": {"this_property": ["r²SCAN+SOC single point with band energies, 7 runs (12 atoms, 75 k-points): from 18 s (bands at 5 k-points) to 42 s (bands at 53 k-points) on 16 vCPUs, summing to 3.5 min.", "Gaussian-process model of a hybrid's correction to the bands, 4 runs: 1 to 4 s each on 4 vCPUs (Intel Xeon), summing to 10 s.", "HSE06+SOC single point with band energies, 4 runs (12 atoms, 16 k-points, light settings): from 2.5 min (bands at 9 k-points) to 3.1 min (bands at 12 k-points) on 16 vCPUs, summing to 12 min.", "BoltzTraP2, band interpolation and Boltzmann transport (12 atoms, 30 bands, 135 irreducible k-points): 16 s on 4 vCPUs (Intel Xeon).", "BoltzTraP2, band interpolation and search for valleys (12 atoms, 30 bands, 135 irreducible k-points): 5 s on 4 vCPUs (Intel Xeon).", "Together these used 4.0 vCPU-hours."]}}